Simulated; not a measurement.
{"formula": "Ca4Ag3Zn", "space_group": "Pmm2", "property": "electric field gradients and quadrupole couplings", "method": {"name": "r²SCAN", "program": "dft", "known_error": "In our tests on 74 crystals, 83 quadrupole couplings of various elements lay typically 10% from the measured ones, and within 25% four times in five, though small ones can be far off."}, "notes": ["The gradients are for atoms at rest. Vzz is the tensor's principal value of largest size. A coupling is the size of eQVzz/h, for the isotope's tabulated quadrupole moment Q (Stone, IAEA, INDC(NDS)-0833, 2021). A site's number counts its element's sites in the structure's order."], "caution": "Some of these results are doubtful; see the notes after them.", "structure": {"cell": {"a": 4.105, "b": 4.562, "c": 11.386}, "sites": [["Ca", "1a", 0, 0, 0], ["Ca", "1b", 0, 0.5, 0.286], ["Ca", "1c", 0.5, 0, 0.5005], ["Ca", "1d", 0.5, 0.5, 0.7863], ["Ag", "1a", 0, 0, 0.717], ["Ag", "1b", 0, 0.5, 0.5692], ["Ag", "1c", 0.5, 0, 0.2086], ["Zn", "1d", 0.5, 0.5, 0.0759]], "relaxed_in": "r²SCAN", "starting_structure": "a calculated one from the Materials Project"}, "values": {"sites": {"Ca1": {"Vzz_1e21_V_per_m2": -0.2, "asymmetry": 0.03, "isotope": "43Ca", "quadrupole_coupling_size_MHz": 0.196, "highest_NQR_line_MHz": 0.042}, "Ca2": {"Vzz_1e21_V_per_m2": -0.35, "asymmetry": 0.91, "isotope": "43Ca", "quadrupole_coupling_size_MHz": 0.349, "highest_NQR_line_MHz": 0.068}, "Ca3": {"Vzz_1e21_V_per_m2": 0.42, "asymmetry": 0.62, "isotope": "43Ca", "quadrupole_coupling_size_MHz": 0.413, "highest_NQR_line_MHz": 0.085}, "Ca4": {"Vzz_1e21_V_per_m2": 0.37, "asymmetry": 0.3, "isotope": "43Ca", "quadrupole_coupling_size_MHz": 0.368, "highest_NQR_line_MHz": 0.078}, "Ag1": {"Vzz_1e21_V_per_m2": 5.0, "asymmetry": 0.48}, "Ag2": {"Vzz_1e21_V_per_m2": 5.0, "asymmetry": 0.45}, "Ag3": {"Vzz_1e21_V_per_m2": 6.1, "asymmetry": 0.73}, "Zn": {"Vzz_1e21_V_per_m2": 3.21, "asymmetry": 0.34, "Vzz_axis": "along a", "isotope": "67Zn", "quadrupole_coupling_size_MHz": 9.47, "highest_NQR_line_MHz": 2.78}}}, "ground_state": {"method": "r²SCAN", "program": "dft", "energy_above_hull_meV_per_atom": 6, "magnetic_order": "none"}, "notes_on_the_results": {"notes": ["At Ca1, Ca2, Ca3, Ca4, Ag1, Ag2 and Ag3, a coarser mesh of k-points may change the gradient by up to a quarter, or by 0.04 × 10²¹ V/m² where it is small.", "Where the asymmetry is near 1, Vzz's sign and axis say little."]}, "run_times": {"this_property": ["r²SCAN single point with electric field gradients, 2 runs (8 atoms): 21 s (880 k-points) and 35 s (1,820 k-points) on 16 vCPUs (AMD EPYC)."]}}